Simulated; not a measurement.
{"formula": "KZr(HPO4)(PO4)", "space_group": "P2/c", "property": "point defect", "of": {"defect": "K vacancy", "site": ["K", "2e", 0, 0.0244, 0.25]}, "method": {"name": "r²SCAN supercell at one k-point, searched from several starting structures in PBEsol, corrected for its size, and set against HSE06's band edges", "program": "VASP 6.6.1, with our DFT code for the band edges and the permittivity, and pydefect 0.10.1 for the correction", "known_error": "This sort of defect wasn't checked systematically, but donors' levels deeper than 0.1 eV were 0.4 eV from measured ones on average, and anion vacancies' 0.6 eV, and localised holes were up to 0.8 eV too deep; formation energies were 0.5 eV off for Schottky and Frenkel pairs, nearly all in halides, and a like calculation of neutral oxygen vacancies was 0.8 eV off."}, "notes": ["The remaining notes are on the crystal's structure and ground state.", "The gap in r²SCAN is typically 20 to 30% too narrow, by our tests."], "caution": "Some of these results are doubtful; see the notes after them.", "values": {"host_band_gap_eV": 6.18, "stable_charges": [0, -1], "further_charges_may_be_stable": true, "transition_levels": [{"charges": "0/-1", "above_valence_band_eV": 1.75, "below_conduction_band_eV": 4.43, "kind": "hole localised at the defect"}], "formation_energy_with_fermi_level_at_valence_band_top_eV": {"0": 1.42, "-1": 3.17}, "formation_energy_with_fermi_level_in_mid_gap_eV": 0.08, "growth_for_these_energies": {"favours_the_defect": "most", "chemical_potentials_from_elements_at_0_K_eV": {"K": -3.81}, "in_equilibrium_with": ["the phases into which the crystal would decompose, in its place", "O₂ gas at 1000 K and 1 bar", "solid KH₂PO₄ from the Materials Project", "solid KZr₂(PO₄)₃ from the Materials Project", "solid ZrP₂O₇ (structure by analogy)", "solid K(H₃PO₄)(H₂PO₄) from the Materials Project"]}, "opposite_growth": {"chemical_potentials_from_elements_at_0_K_eV": {"K": -2.76}, "in_equilibrium_with": ["the phases into which the crystal would decompose, in its place", "H₂ gas at 1000 K and 1 bar", "solid KH₂PO₄ from the Materials Project", "solid KZr₂(PO₄)₃ from the Materials Project", "solid K₂Zr(PO₄)₂ from the Materials Project"], "adds_to_formation_energy_eV": 1.04}, "unpaired_electrons": {"0": 1, "-1": 0}, "capture_of_a_carrier": {"charge_before": 0, "captures": "electron", "zero_phonon_line_eV": 4.43, "relaxation_energy_eV": 1.67, "mean_phonon_energy_meV": 116, "huang_rhys_factor": null, "classical_barrier_to_nonradiative_capture_eV": 1.14, "emission_peak_if_radiative_eV": 2.76, "emission_width_at_300_K_eV": 1.05}}, "structure": {"cell": {"a": 9.278, "b": 5.382, "c": 16.589, "beta": 114.28}, "sites": [["K", "2e", 0, 0.0244, 0.25], ["K", "2f", 0.5, 0.9381, 0.25], ["Zr", "4g", 0.2527, 0.2256, 0.4982], ["H", "4g", 0.2528, 0.4634, 0.2425], ["P", "4g", 0.1627, 0.2733, 0.111], ["P", "4g", 0.3347, 0.2747, 0.8847], ["O", "4g", 0.0126, 0.2408, 0.4098], ["O", "4g", 0.1942, 0.4925, 0.5698], ["O", "4g", 0.2263, 0.0418, 0.0839], ["O", "4g", 0.254, 0.296, 0.7846], ["O", "4g", 0.2548, 0.2913, 0.2142], ["O", "4g", 0.2639, 0.0554, 0.9161], ["O", "4g", 0.3126, 0.4857, 0.4285], ["O", "4g", 0.4874, 0.2223, 0.5865]], "relaxed_in": "r²SCAN", "starting_structure": "a calculated one from the Materials Project"}, "ground_state": {"method": "r²SCAN", "program": "our DFT code", "energy_above_hull_meV_per_atom": 5, "magnetic_order": "none"}, "notes_on_the_results": {"notes": ["Charges from +1 to −1 were calculated, in a supercell of 104 atoms whose images lie 10.7 Å apart. There, at one mean-value k-point, away from Γ, VASP relaxed six defect structures with PBEsol, and then, with r²SCAN, the best at each charge that the defect held. A relaxation stops, often at its first step in the second functional, once it is predicted to gain under 4 meV more in the first or 8 meV in the second, and that gain is counted. One that runs out of steps may have up to 50 meV left. The size correction (after Kumagai and Oba) uses a static permittivity of 7.7 to 8.5 by axis. Of two sites it is on the one that is lowest at a charge of −1, by 0.01 eV in PBEsol. Its other charges were started only there, and on another site its levels may differ.", "Aligned by the mean electrostatic potential, HSE06's valence-band top lies 0.81 eV below r²SCAN's, and its conduction-band bottom 0.36 eV above r²SCAN's, whose gap is 5.01 eV with the supercell's settings. Unless it is said below, a deep level stays put while those edges move, so its depth changes by that edge's shift.", "At the level (0/−1) the hole is localised on a single O (one with 1 H, 1 K and 1 P neighbours). Its energy is taken from the orbital that it empties, in the distorted cell with that orbital filled, since r²SCAN would spread it out, and moves with the valence-band top from r²SCAN to HSE06. It isn't known whether the defect can turn positive, since no starting structure put a second hole into the first one's distortion.", "At a charge of −1, its 8 nearest O (at first 2.78 to 3.03 Å away) move about 0.05 Å outwards, its 2 nearest H (at first 3.37 Å away) move about 0.05 Å inwards, and its 2 nearest P (at first 3.39 Å away) move by under 0.05 Å on average. At a charge of 0 the defect has the localised hole. 73% of its orbital is on one O, with 17% on another O nearby. The first O's bond to H, of 1.02 Å, lengthens by 0.68 Å, its bond to P, of 1.56 Å, lengthens by 0.03 Å, and its bond to K, of 2.79 Å, lengthens by 0.12 Å. A bond breaks between one H and one O, which part from 1.02 to 1.70 Å.", "These energies put the crystal 5 meV per atom above its competing phases of other formulas, which is within the functional's error, so it is taken as level with them, which narrows the chemical potentials' range or fixes them.", "At a charge of 0 the defect can capture an electron from the conduction-band bottom, which frees 4.43 eV. The atoms then move, by 3.4 amu^½ Å in mass-weighted distance, and give 1.67 eV to phonons, so the emission peaks at 2.76 eV. Of that relaxation, 0.37 eV is the correction for the cell's size, mostly for the ions' polarisation beyond it. The motion and its forces are only those within the cell. By the forces that set off that motion, the phonons' mean energy is 116 meV, and so the Huang–Rhys factor is 14. That makes the band 1.04 eV wide at half its height in the cold, and 1.05 eV at 300 K. The two states' parabolas cross 1.1 eV up, which is the classical barrier to capture without light. Any error in HSE06's gap passes into these energies. Stiff modes rule the phonons' mean energy, and far softer ones the atoms' motion, so that Huang–Rhys factor can't be trusted. The electron is taken from its band's edge, though by this method it first traps itself in this crystal, by 0.86 eV, which would lower the zero-phonon line by as much. In our tests in GaN, this method's emission peaks were 0.15 to 0.9 eV too low.", "By this method a hole also traps itself in the perfect crystal, by 1.21 eV, so no more than the rest of its depth binds it to the defect.", "H₂ and O₂ are taken as no richer than at 1000 K and 1 bar, and all else is at 0 K. With the Fermi level less than 3.01 eV below the conduction-band bottom its energy is below zero, so it would form until it had pushed the Fermi level back.", "HSE06 often makes so wide a gap too narrow, by a few tenths of an eV or, in the widest, by over 2 eV, so levels may lie further from one edge or both than is given, and one just inside the true gap may be missed. The edges' error also passes into the formation energies of charged states, and of those with a shallow or localised carrier."]}, "run_times": {"this_property": ["Our DFT code, r²SCAN single point (52 atoms, 12 k-points): 11 s on 16 vCPUs (AMD EPYC).", "Our DFT code, HSE06 single point with band energies (52 atoms, 8 k-points, bands at 3 k-points): 2.7 min on 32 vCPUs (AMD EPYC).", "Our DFT code, r²SCAN single point with band energies (52 atoms, 30 k-points, bands at 4 k-points): 17 s on 16 vCPUs (AMD EPYC).", "Our DFT code, r²SCAN DFPT Γ-point phonons, permittivity and Born charges with their ground state (52 atoms, 12 k-points, further k-points of its own for the field's response): 2.7 min on 16 vCPUs (AMD EPYC).", "pydefect, finite-size charge corrections, 13 runs: 2 to 3 s each on 4 vCPUs (AMD EPYC), summing to 32 s.", "Its runs, timed or not, include those on the perfect crystal, and any on an element, but not those behind its hull of competing phases."]}}